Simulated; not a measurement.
{"formula": "BaHgSbH", "space_group": "P3m1", "property": "relaxed structure and formation energy", "method": {"name": "r²SCAN+rVV10", "program": "our DFT code"}, "notes": ["A learned potential took the relaxation's first steps, and DFT finished it. No distortion of lower symmetry was looked for, except any that an order of spins or orbitals brings, so the crystal may be unstable against one.", "The values with spin–orbit coupling rest on a further run, with no atom moved. All the others leave it out. In our tests on six compounds, our DFT code and VASP differed by 0.01 eV per atom on average in the coupling's effect on the formation energy.", "The hull is built from a list of measured and predicted phases of these elements, in the same method. Most of those were relaxed by a learned potential and then loosely by DFT, which in a few left the potential's cell as it was.", "The formation energy leaves out zero-point energy, which matters with so much hydrogen.", "Our list of phases has no other structure of this formula, so none was compared.", "Its two gaps alone don't show whether spin–orbit coupling has inverted the bands.", "With spin–orbit coupling a gap in r²SCAN+rVV10 is usually too narrow, unless the bands are inverted, so it needn't be nearer the real one than the gap without."], "caution": "Some of these results are doubtful; see the notes after them.", "structure": {"cell": {"a": 4.744, "c": 5.22}, "sites": [["Ba", "1a", 0, 0, 0], ["Hg", "1b", "1/3", "2/3", 0.4243], ["Sb", "1c", "2/3", "1/3", 0.5627], ["H", "1b", "1/3", "2/3", 0.0596]], "relaxed_in": "r²SCAN+rVV10", "before_relaxation": {"source": "a calculated one from the Alexandria database", "space_group": "P3m1", "cell": {"a": 4.796, "c": 5.322}, "sites": [["Ba", "1a", 0, 0, 0], ["Hg", "1b", "1/3", "2/3", 0.4251], ["Sb", "1c", "2/3", "1/3", 0.5657], ["H", "1b", "1/3", "2/3", 0.0615]]}}, "values": {"formation_energy_eV_per_atom": -0.682, "energy_above_hull_meV_per_atom": 0, "cohesive_energy_eV_per_atom": 2.71, "band_gap_eV": 0.25, "gap_is_direct": true, "least_direct_gap_eV": 0.25, "density_g_per_cm3": 7.52, "volume_Å3_per_atom": 25.43, "magnetic_order": "none", "formation_energy_with_spin_orbit_eV_per_atom": -0.705, "band_gap_with_spin_orbit_eV": 0.07, "least_direct_gap_with_spin_orbit_eV": 0.07, "dimensions_of_bonding": 3, "is_polar": true, "nearest_neighbours_Å": {"Hg–H": 1.9, "Ba–H": 2.76, "Hg–Sb": 2.83}, "neighbours": {"Ba": "3 H at 2.76 Å, 3 Hg at 3.52 Å and 3 Sb at 3.57 Å [BaH₃ trigonal plane; 3 more Sb at 4.02 Å]", "Hg": "1 H at 1.90 Å, 3 Sb at 2.83 Å and 3 Ba at 3.52 Å", "Sb": "3 Hg at 2.83 Å and 3 Ba at 3.57 Å [3 more Ba at 4.02 Å]", "H": "1 Hg at 1.90 Å and 3 Ba at 2.76 Å"}, "lowest_mixture_of_other_formulas": [{"formula": "BaHgSb", "space_group": "Imm2", "share_of_atoms": 0.75, "formation_energy_eV_per_atom": -0.879, "structure_is_by_analogy": true}, {"formula": "H2", "space_group": "I4/mmm", "share_of_atoms": 0.25, "formation_energy_eV_per_atom": -0.004, "structure_is_from": "the Materials Project"}], "energy_above_that_mixture_meV_per_atom": -21}, "notes_on_the_results": {"notes": ["With a gap as narrow as this crystal's, r²SCAN+rVV10 can put the wrong valley lowest, as it does in Ge.", "Through its 3 H, Ba shares corners with 6 Ba (Ba–H–Ba 119°). That count leaves out Hg and Sb.", "The formation energy is relative to bcc Ba, solid Hg, rhombohedral Sb and H₂ molecules.", "The relaxed crystal is itself among the listed phases, one from our own calculations.", "No moments survive from a start with parallel spins.", "The band gap is direct, at A.", "In r²SCAN+rVV10, a gap as narrow as this crystal's is often half the real one, or less."], "on_the_method": {"known_error": "On compounds with a large volume per atom in our tests, it missed measured formation enthalpies by 0.06 eV per atom and volumes by 1.7% on average. Its competing phases and elements may have used any of our builds. Put on one zero, their energies agreed within 0.13 meV per atom in nine of ten, but about one magnetic run in fifty ended in another state."}}, "run_times": {"relaxation_and_ground_state": ["The learned potential PET-MAD, first guess at the structure, which DFT may not use (4 atoms): 14 s on 4 vCPUs (AMD EPYC).", "Our DFT code, r²SCAN+rVV10 single point, 4 runs (4 atoms): from 6 s (135 k-points) to 11 s (8×8×8 k-mesh) on 4 vCPUs (Intel Xeon), summing to 36 s.", "Our DFT code, r²SCAN+rVV10 relaxation (4 atoms, 180 k-points, 6 steps): 13 s on 4 vCPUs (Intel Xeon).", "Our DFT code, r²SCAN+rVV10 single point with band energies, 3 runs (4 atoms, 288 k-points): from 6 s (bands at 3 k-points) to 17 s (bands at 132 k-points) on 4 vCPUs (Intel Xeon), summing to 30 s.", "Our DFT code, r²SCAN+rVV10+SOC single point with band energies (4 atoms, 135 k-points, bands at 8 k-points): 10 s on 4 vCPUs (Intel Xeon).", "Our DFT code, r²SCAN+rVV10+SOC single point with band energies (4 atoms, 135 k-points, with a search for the band edges over many further k-points): 6 s on 16 vCPUs (AMD EPYC).", "Together these used 8.5 vCPU-minutes."]}}